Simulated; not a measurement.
{"formula": "Sr2Ga5Al3", "space_group": "P-4m2", "property": "Bader charges", "method": {"name": "r²SCAN, with Bader's analysis of the density", "program": "our DFT code", "known_error": "In our tests on over 100 crystals, our DFT code's and VASP's mean charges of an element differed by 0.01 e in the median, and by about 0.3 e at most, in perchlorates, where our DFT code's match a calculation with all the electrons."}, "notes": ["Sites are numbered by element in the order of the structure's list, and are given only where an element's atoms differ by 0.05 e or more.", "A Bader charge is not an oxidation state: in a salt it's usually smaller, and in an alloy it also counts how the atoms share the space.", "Our own script averages the atoms' charges, and gives any maximum of the density on a bond between two like atoms of a non-metal or metalloid to those atoms.", "Electrons between the atoms, as in an electride, count as an atom's unless the density has a maximum there."], "structure": {"cell": {"a": 4.445, "c": 10.841}, "sites": [["Sr", "2g", 0, 0.5, 0.244], ["Ga", "1a", 0, 0, 0], ["Ga", "1b", 0.5, 0.5, 0], ["Ga", "1c", 0.5, 0.5, 0.5], ["Ga", "2g", 0, 0.5, 0.8697], ["Al", "1d", 0, 0, 0.5], ["Al", "2g", 0, 0.5, 0.6347]], "relaxed_in": "r²SCAN", "starting_structure": "a calculated one from the Alexandria database"}, "values": {"mean_charges_e": {"Sr": 1.36, "Ga": -0.67, "Al": 0.22}, "charges_of_unlike_sites_e": {"Ga1": -0.25, "Ga2": -0.24, "Ga3": -1.13, "Ga4": -0.87, "Al1": -0.14, "Al2": 0.39}, "mean_basin_volumes_Å3": {"Sr": 19.5, "Ga": 23.6, "Al": 19.0}}, "ground_state": {"method": "r²SCAN", "program": "our DFT code", "energy_above_hull_meV_per_atom": 48, "magnetic_order": "none"}, "notes_on_the_results": {"notes": ["The remaining notes are on the crystal's structure and ground state.", "Another structure of this formula, one from Alexandria in space group Ibam, lies 22 meV per atom below the crystal."]}, "run_times": {"this_property": ["Our DFT code, r²SCAN single point with Bader charges (10 atoms, 384 k-points): 21 s on 4 vCPUs (AMD EPYC)."]}}